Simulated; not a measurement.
{"step": "NHN* → NH* + N*", "face": "Rh(100)", "about": "Part of a network of reactions for the thermal atomic layer deposition of Rh on itself. The slab was cut from the crystal at rev-vdW-DF2's lattice (a = 3.811 Å), and is 7.6 Å thick, with its lowest 60% of atoms held. In rev-vdW-DF2 its surface energy is 14% above that of the lowest face that was tried, (111). In rev-vdW-DF2's tests of this slab with Cl, CO and an adatom, a finer k-mesh than the energies' moved an energy of adsorption by up to 0.01 eV (0.6%), a wider cell (where the site was the same) by 0.007 eV (0.4%), and more held layers by 0.02 eV (1.1%), where the percentages are of those energies' mean size.", "method": "Plane-wave PAW DFT in our DFT code. rev-vdW-DF2 made the structures and vibrations, from starts that learned potentials proposed, and r²SCAN+rVV10, optB88-vdW and RPBE are single points on those structures. optB88-vdW is close kin to rev-vdW-DF2, so their agreement shows little, and RPBE has no dispersion, so it binds large fragments too weakly. A star marks what is adsorbed. Each fragment is alone in its cell on a clean face, where a film that grows is crowded and rough. Energies are electronic, with no zero-point energy unless they say so. The slab is Rh80, with its lowest 48 atoms held, in a cell of 1.16 nm² by 22.5 Å, with a dipole correction. Its k-mesh is 2×2 shifted for structures and 3×3 for energies, which are extrapolated from a Gaussian smearing of 0.2 eV. Each energy had a search for lower electronic states. rev-vdW-DF2's also tested for a magnet, and the other methods have spin only where it found one. Wavenumbers are with the slab held still, so by the reduced mass the stretch of a bond to one of its atoms is too low, by up to about half where that atom is much the lighter. Reactants and products are each at their lowest found, and apart, from runs that aren't among those timed here. Atoms count as bonded within 1.22 times the sum of their covalent radii plus 0.1 Å, and hollows of different stacking aren't told apart.", "search": "The learned potential PET-MAD began 18 scans and 40 guesses with the bonds half made, and refined the lowest, which it also tried at 24 other places. Another learned potential climbed from 32 copies of the lowest tops. DFT tried 1 of the lowest paths, and a lower one may exist. Moves between sites and conformers are taken to be faster than the step. One calculator jumped between all these structures, which is the likely cause of any warning on its trajectory's energy.", "known_errors": ["Against 15 barriers of small molecules on Ru, Rh, Ir and NiAl, derived from measurements (three are those of functionals that match molecular beams, one of them RPBE), the mean absolute error was 0.41 eV (46% of the mean size) in rev-vdW-DF2, 0.50 (55%) in r²SCAN+rVV10, 0.35 (39%) in optB88-vdW and 0.16 (18%) in RPBE. On average rev-vdW-DF2 put the 7 from the gas 0.56 eV (77%) too low, the 5 splittings on the surface 0.29 eV (31%) too low and the 3 recombinations 0.28 eV (22%) too high. In rev-vdW-DF2, 29 differences between them of over 0.2 eV (0.87 on average) were 58% off, and 86% had the right sign. So rev-vdW-DF2 missed our pass mark (0.2 eV and 25%, with differences under 50% off and 85% right in sign). RPBE met it. Trends between faces are barely tested. No measured case had a halogen, a precursor or a large ligand, or was on Mo or a silicide.", "A random 162 steps were searched again on PET-MAD alone, about three times as hard and from another seed. In rev-vdW-DF2 its top was over 0.1 eV lower (about 14% of a typical barrier) in 24, and that much higher in 11. Only 10 of the lower ones were converged saddles that lead to the products, and those were at most 0.5 eV lower.", "As a test of the program alone, VASP made r²SCAN+rVV10 single points on the same structures for 1099 steps of smaller fragments without spin. Its barriers differed from our DFT code's by a mean 0.004 eV (0.6% of their mean size), and by at most 0.03."], "outcome": "The top is a saddle that was converged on DFT's forces, with a negative curvature along its mode. DFT relaxations from its two sides gave the structures before and after it. Those could stop at 0.05 eV/Å, so either may be a shelf and no true minimum.", "top_above_the_reactants_eV": {"rev-vdW-DF2": 0.83, "r²SCAN+rVV10": 0.88, "optB88-vdW": 0.79, "RPBE": 0.82, "range": "0.09 eV, 11% of their mean size (0.09 eV without RPBE)"}, "reaction_energy_eV": {"rev-vdW-DF2": -0.95, "r²SCAN+rVV10": -1.06, "optB88-vdW": -0.91, "RPBE": -0.84, "range": "0.22 eV, 23% of their mean size (0.15 eV without RPBE)", "signs": "agree"}, "rates": {"about": "By transition-state theory, at kT/h over the highest in free energy of the top and the two sides, with no tunnelling, diffusion or count of equivalent paths. Where two fragments meet, a constant is per site, and is to be multiplied by both coverages. The adsorbate's atoms vibrate harmonically on a rigid slab, with imaginary modes and those under 50 cm⁻¹ raised to that, which understates the entropy of what is loosely bound.", "°C": [200, 300, 400], "forward": {"rev-vdW-DF2_zero_point_change_to_the_top_eV": -0.07, "rev-vdW-DF2_prefactor_over_the_top_at_300_°C_per_s": "1.0e+13", "log10_rate_constant_per_s": {"rev-vdW-DF2": [4.9, 6.3, 7.4], "r²SCAN+rVV10": [4.3, 5.9, 7.0], "optB88-vdW": [5.3, 6.7, 7.7], "RPBE": [5.0, 6.4, 7.5], "range": [1.0, 0.8, 0.7], "range_without_RPBE": [1.0, 0.8, 0.7]}}, "backward": {"rev-vdW-DF2_zero_point_change_to_the_top_eV": 0.0, "rev-vdW-DF2_prefactor_over_the_top_at_300_°C_per_s": "4.5e+12", "log10_rate_constant_per_s": {"rev-vdW-DF2": [-6.3, -3.0, -0.7], "r²SCAN+rVV10": [-8.0, -4.4, -1.9], "optB88-vdW": [-5.4, -2.2, 0.0], "RPBE": [-4.9, -1.9, 0.3], "range": [3.1, 2.5, 2.2], "range_without_RPBE": [2.6, 2.2, 1.9]}}}, "in_rev-vdW-DF2": {"apart": {"NHN*": "N to 2 Rh (×2)", "NH*": "N to 4 Rh", "N*": "N to 4 Rh"}, "along_the_path": {"before": {"eV_against_the_top_on_the_structures_mesh": -0.78, "parting_N1–N2_Å": 1.36, "bonded": "N to 2 Rh (×2)"}, "top": {"eV_against_the_top_on_the_structures_mesh": 0.0, "parting_N1–N2_Å": 1.96, "bonded": "N to 2 Rh (×2)"}, "after": {"eV_against_the_top_on_the_structures_mesh": -1.82, "parting_N1–N2_Å": 5.39, "bonded": "N to 4 Rh (×2)"}}, "at_the_top": {"bonds_to_the_slab_Å": {"N1–Rh(s)": [1.86, 1.86], "N2–Rh(s)": [1.93, 1.93]}, "own_bonds_Å": {"N2–H3": 1.03}, "bader_charge_e": -0.87, "bader_charges_e": {"N1": -0.53, "N2": -0.75, "H3": 0.41}, "work_function_eV": {"clean": 5.37, "with_it": 5.19}, "d_band_centre_of_the_bonded_atoms_when_clean_eV": -1.69, "largest_move_of_a_slab_atom_Å": 0.16, "wavenumbers_cm-1": "473i 232 450 496 501 539 657 752 3354", "structure_Å": "N1 0.00 0.00 1.32; N2 0.00 1.96 1.39; H3 0.00 2.05 2.41; Rh(s) -1.39 -0.39 0.16; Rh(s) 1.39 -0.39 0.16; Rh(s) -1.40 2.34 0.11; Rh(s) 1.40 2.34 0.11"}}, "run_times": ["a search for a fragment's poses with the learned potential PET-MAD (83 atoms): 210 s on 16 vCPUs (Intel Xeon).", "a search for a step's saddles with the learned potential PET-MAD (83 atoms): 1,084 s on 16 vCPUs (AMD EPYC).", "rev-vdW-DF2 search for a saddle and its ends in our DFT code, with the learned potential PET-MAD choosing the steps (83 atoms): 783 s on 16 vCPUs (Intel Xeon).", "rev-vdW-DF2 relaxation of a slab in our DFT code (80 atoms): 67 s on 16 vCPUs (Intel Xeon).", "rev-vdW-DF2 single point on a slab in our DFT code, with a search for lower electronic states, 3 runs (80 to 83 atoms): 26 to 1,262 s each on 16 vCPUs (AMD EPYC, Intel Xeon).", "r²SCAN+rVV10 single point on a slab in our DFT code, with a search for lower electronic states, 2 runs (80 to 83 atoms): 186 to 309 s each on 16 vCPUs (AMD EPYC, Intel Xeon).", "optB88-vdW single point on a slab in our DFT code, with a search for lower electronic states, 2 runs (80 to 83 atoms): 98 to 210 s each on 16 vCPUs (Intel Xeon).", "RPBE single point on a slab in our DFT code, with a search for lower electronic states, 2 runs (80 to 83 atoms): 41 to 78 s each on 16 vCPUs (Intel Xeon).", "searches for saddles and their ends with a learned potential, and not DFT (83 atoms): 21 s on one shared H100.", "rev-vdW-DF2 force constants of an adsorbate by finite differences in our DFT code (83 atoms): 1,059 s on 16 vCPUs (Intel Xeon)."]}